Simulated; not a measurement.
{"formula": "BaMg4Ge2Si", "space_group": "P4/mmm", "property": "Bader charges", "method": {"name": "r²SCAN, with Bader's analysis of the density", "program": "our DFT code", "known_error": "In our tests on over 100 crystals, our DFT code's and VASP's mean charges of an element differed by 0.01 e in the median, and by about 0.3 e at most, in perchlorates, where our DFT code's match a calculation with all the electrons."}, "notes": ["A Bader charge is not an oxidation state: in a salt it's usually smaller, and in an alloy it also counts how the atoms share the space.", "Our own script averages the atoms' charges, and gives any maximum of the density on a bond between two like atoms of a non-metal or metalloid to those atoms.", "Electrons between the atoms, as in an electride, count as an atom's unless the density has a maximum there."], "structure": {"cell": {"a": 4.62, "c": 8.719}, "sites": [["Ba", "1a", 0, 0, 0], ["Mg", "4i", 0, 0.5, 0.3203], ["Ge", "2h", 0.5, 0.5, 0.1484], ["Si", "1b", 0, 0, 0.5]], "relaxed_in": "r²SCAN", "starting_structure": "a calculated one from the Open Quantum Materials Database"}, "values": {"mean_charges_e": {"Ba": 1.21, "Mg": 1.52, "Ge": -2.1, "Si": -3.08}, "mean_basin_volumes_Å3": {"Ba": 27.3, "Mg": 7.5, "Ge": 39.4, "Si": 50.1}}, "ground_state": {"method": "r²SCAN", "program": "our DFT code", "energy_above_hull_meV_per_atom": 12, "magnetic_order": "none"}, "run_times": {"this_property": ["Our DFT code, r²SCAN single point with Bader charges (8 atoms, 486 k-points): 16 s on 4 vCPUs (AMD EPYC)."]}}